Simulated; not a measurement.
{"formula": "SbTeSe", "space_group": "C2/m", "property": "Mössbauer parameters", "of": {"nucleus": "121Sb"}, "method": {"name": "r²SCAN+rVV10", "program": "dft", "known_error": "These runs use's own PAW data, which differ from the ground state's."}, "notes": ["The parameters are for atoms at rest. Velocities are for the γ ray of 37.13 keV. The coupling is eQVzz, for the ground level's tabulated quadrupole moment Q of −543 mb (Stone, IAEA, INDC(NDS)-0833, 2021).", "Spin–orbit coupling is left out, which can move the gradients at and beside Sb and Te. In our tests it moved some heavy elements' by next to nothing, and Bi's in Bi₂Se₃ by over half."], "caution": "The crystal's structure or ground state is in some doubt; see the notes after the results.", "values": {"sites": {"Sb": {"isomer_shift_mm_per_s": -4.72, "quadrupole_coupling_mm_per_s": 7.33, "Vzz_1e21_V_per_m2": -16.7, "asymmetry": 0.16, "Vzz_axis": "towards a neighbouring Se"}}}, "structure": {"cell": {"a": 14.282, "b": 4.186, "c": 6.737, "beta": 114.72}, "sites": [["Sb", "4i", 0.2295, 0, 0.2387], ["Te", "4i", 0.4181, 0, 0.0624], ["Se", "4i", 0.1349, 0, 0.4889]], "relaxed_in": "r²SCAN+rVV10", "starting_structure": "a calculated one from the Alexandria database"}, "ground_state": {"method": "r²SCAN+rVV10", "program": "dft", "energy_above_hull_meV_per_atom": 48, "magnetic_order": "none"}, "notes_on_the_results": {"notes": ["By Löwdin's projections in the DFT code, Sb's valence shell holds 1.84 s and 2.69 p electrons, of which the p orbital along the axis of Vzz holds 0.94 electrons, and the two across it 0.88 each on average. These counts move charge from anions to cations, so they compare only between sites with like neighbours, and to about 0.03 electron. In our tests an imbalance of under 0.2 electron followed the gradient poorly. In a few test crystals an s electron was worth about −19 mm/s of shift, and a p electron +1.", "The isomer shift is against InSb, from the density at the nucleus by a straight line that is fitted to the measured shifts of 16 sites. How well it ranks similar crystals hasn't been tested.", "The remaining notes are on the crystal's structure and ground state.", "The ground state's bands, in r²SCAN+rVV10, touch or overlap only slightly, and that functional can close a real gap."]}, "run_times": {"this_property": ["r²SCAN+rVV10 single point with electric field gradients (6 atoms, 2,304 k-points): 47 s on 16 vCPUs (Intel Xeon).", "r²SCAN+rVV10 single point with electric field gradients on a coarser k-mesh as a check (6 atoms, 1,080 k-points): 2.0 min on 4 vCPUs (Intel Xeon).", "r²SCAN+rVV10 single point (6 atoms, 192 k-points): 20 s on 4 vCPUs (AMD EPYC).", "Together these used 22 vCPU-minutes."]}}